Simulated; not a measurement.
{"material": "amorphous Mo₅₈Ti₁₆P₁₄Nb₁₂", "nominal_atomic_percent": {"Mo": 58.0, "Nb": 12.0, "P": 14.0, "Ti": 16.0}, "how_its_cells_were_made": "The learned potential PET-MAD-S 1.6 cooled 6 melts of about 100 atoms (starting temperature 2500 to 2600 K) at 28 to 29 K/ps, with its pressure corrected to DFT's, to 45% of their starting temperature, and then to 300 K in a few ps. VASP, in r²SCAN at one k-point, without spin, then relaxed each glass's atoms and volume at 0 K. So fast a quench leaves more disorder than a real glass has, and the composition may really crystallise or unmix.", "cell": "Number 3 of 6. One cell's values scatter about the glass's.", "atoms_in_the_cell": {"Mo": 58, "Nb": 12, "P": 14, "Ti": 16}, "structure": {"method": "A learned potential's quench, relaxed in r²SCAN by VASP.", "cubic_cell_side_angstrom": 11.656, "positions_angstrom": {"Mo": [[5.92, 5.38, 4.07], [0.67, 10.98, 3.31], [7.9, 2.86, 0.4], [8.95, 7.8, 9.36], [4.37, 6.19, 9.12], [0.45, 1.49, 5.5], [4.64, 0.41, 1.09], [6.16, 8.62, 8.08], [3.82, 7.02, 0.27], [9.56, 10.38, 2.37], [7.33, 2.95, 4.13], [9.02, 7.1, 6.83], [5.04, 3.21, 5.24], [8.15, 8.15, 2.96], [7.07, 7.62, 5.1], [9.87, 2.91, 5.37], [2.43, 11.06, 5.89], [1.46, 5.66, 1.37], [7.75, 1.19, 9.27], [9.82, 5.26, 8.82], [10.83, 6.9, 11.36], [6.34, 8.04, 10.64], [0.72, 11.64, 8.03], [5.07, 1.66, 8.2], [7.48, 4.9, 2.04], [3.77, 10.91, 8.09], [0.07, 6.87, 5.96], [6.26, 7.33, 1.39], [1.92, 0.23, 1.27], [5.34, 6.28, 6.43], [8.45, 5.69, 11.21], [1.43, 9.07, 8.06], [3.44, 4.33, 0.01], [7.63, 3.64, 9.24], [3.45, 8.06, 6.93], [5.07, 9.44, 5.61], [1.55, 7.72, 10.75], [5.3, 10.98, 10.1], [2.93, 3.8, 9.17], [10.84, 4.6, 1.35], [3.79, 8.56, 9.66], [5.25, 4.11, 7.79], [8.99, 8.58, 0.37], [6.57, 11.08, 7.45], [3.07, 4.34, 3.16], [0.73, 4.04, 7.08], [10.72, 1.25, 1.42], [2.87, 1.22, 10.11], [1.14, 2.93, 0.02], [1.98, 6.36, 8.25], [7.96, 10.11, 9.73], [0.17, 4.68, 4.28], [9.86, 0.63, 4.05], [11.58, 10.03, 0.87], [3.12, 1.38, 3.83], [4.88, 0.47, 5.72], [7.66, 0.9, 2.21], [4.24, 9.44, 0.81]], "Nb": [[10.11, 2.6, 7.98], [6.91, 10.12, 1.06], [2.83, 5.47, 5.75], [7.27, 10.79, 4.36], [11.24, 7.58, 2.75], [5.41, 2.99, 1.9], [9.27, 0.03, 6.68], [2.17, 10.39, 10.65], [1.66, 8.74, 4.88], [10.99, 9.57, 10.04], [5.27, 2.41, 10.67], [10.48, 9.36, 7.42]], "P": [[6.87, 0.67, 11.5], [11.58, 10.79, 5.67], [3.02, 2.37, 1.48], [10.26, 4.99, 6.42], [4.83, 5.43, 1.86], [8.05, 9.41, 6.51], [11.43, 7.27, 8.87], [1.71, 6.54, 3.66], [0.83, 2.5, 9.13], [9.28, 6.45, 1.71], [9.97, 0.05, 9.09], [5.77, 9.06, 3.15], [2.08, 3.22, 5.05], [5.6, 0.95, 3.48]], "Ti": [[9.9, 9.11, 4.75], [5.98, 5.07, 11.24], [0.17, 0.62, 10.69], [7.73, 4.63, 6.4], [9.44, 3.06, 2.81], [7.05, 6.09, 8.75], [3.61, 10.48, 3.37], [9.25, 5.83, 4.19], [0.69, 5.06, 10.12], [9.28, 11.56, 11.57], [7.34, 1.91, 6.61], [0.73, 2.46, 2.88], [10.18, 3.15, 10.76], [1.97, 8.63, 1.89], [2.67, 1.91, 7.07], [4.06, 7.37, 3.51]]}}, "density": {"method": "The volume that VASP's r²SCAN gave after the learned potential's quench.", "known_error": "Against 31 measured amorphous metals it was 3% high on average, and its root-mean-square error in a change was 9%.", "g_per_cm3": 8.26}, "resistivity": {"method": "Calculated by the Kubo–Greenwood formula, in r²SCAN without spin, by our plane-wave PAW DFT code, at 500 eV on a shifted 3×3×3 mesh. The formula's delta function is broadened to a half-width of 0.1 eV at 1/e of its height. The conductivity is averaged over the axes. The structure is VASP's relaxed one, with no thermal motion, so the temperature enters only by the Fermi function. Spin–orbit coupling, localisation beyond the cell, and a real sample's impurities, voids and surfaces are left out.", "known_error": "It narrowly missed our bar on 93 measured amorphous metals with under 40% of Mn, Fe and Co. It was about 10% low on average, and the root-mean-square error of the logarithm was 26% (32% among films), against 53% for one constant. By a split made afterwards, the 71 that are based on transition metals give 21% against 28%, with 83% of clearly different pairs in the right order, where our bar is 85%. All ten that measure over 300 µΩ cm came out at 0.4 to 0.7 of that. Only one of the 93 held nitrogen, and none was a boride or phosphide of an early transition metal.", "cautions": ["Some of these results are doubtful; see the notes after them."], "at_300_k_microohm_cm": 144.0, "at_other_broadenings_microohm_cm": {"0.05 eV": 163.0, "0.2 eV": 137.0, "0.4 eV": 130.0}, "notes_on_the_results": {"cautions": ["In this cell, the program found no broadening at which the conductivity is level at 300 K.", "Among the checked alloys that were calculated at 100 to 200 µΩ cm, one constant did as well as this method (22%), so a small difference from another such alloy may not be real."]}}, "density_of_states": {"method": "Our sums over the same levels, in r²SCAN without spin, by our plane-wave PAW DFT code, each broadened by exp(−x²/s²) with s = 0.15 eV, and counting both spins.", "known_error": "It wasn't checked against measurements. A measured Sommerfeld coefficient is larger than the bare one, by the electrons' coupling to vibrations and spins.", "at_the_fermi_level_per_ev_and_atom": 0.73}, "run_times": ["r²SCAN ground state and Kubo–Greenwood sums in our DFT code (100 atoms): 248 s on 16 vCPUs (AMD EPYC)."]}